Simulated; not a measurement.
{"material": "P6₃/mmc Ti₂AlC(0001) on I4/mcm Ta₂Si(101)", "family": "joints between two conductors", "design": {"substrate": "Ta2Si", "film": "Ti2AlC", "fit": 1}, "method": "One abrupt interface between two stoichiometric slabs in vacuum, at 0 K, with the film strained to the substrate. Indices are on the axes of each space group's standard setting. Each crystal was relaxed beforehand in r²SCAN+rVV10 in VASP. The learned potential PET-MAD ranked its faces and endings, and with D3 chose the arrangement, and but for magnetic metals and some other magnets set the film's thinning and inner displacements and each slab's far face, which DFT holds as they are. r²SCAN+rVV10 in our DFT code (PAW, 480 eV, dipole correction) relaxed up to 6 Å on each side of the interface, and the same atoms of each slab alone, for up to three pairs of endings. The values are those of the pair with the highest work of separation less the cost of its two cuts, which is the potential's less what the bare slabs gain in DFT.", "check_against_measurements": {"summary": "The works were compared with published values for 30 pairs. The 6 pairs of solid elements, whose values rest on estimated surface energies, were 0.27 J/m² off (root mean square), but the 24 of a metal on a carbide, nitride or boride, mostly measured as liquid drops and then raised by 28% (the median by which the solid metals' calculated surface energies exceed their liquids' measured surface tensions), were 1.3 J/m² too high on average, and their differences hardly beat predicting none (1.15 against 1.26 J/m²). The work functions of 41 faces, nearly all of elements, were 0.31 eV off, and 0.11 eV too low on average. Works between other compounds, and the distance, are unchecked. About a fifth of the library was added after this comparison: most of its magnets, ordered alloys and semimetals, every crystal of over 24 atoms, and those with Pr, Nd or a noble gas.", "properties": {"work of separation": {"bar": "missed, with an error in a change of 1.18 J/m², against a bar of 0.45 and 1.44 for predicting no change", "least_change_taken_as_resolved": "1.45 J/m²"}, "contact potential": {"bar": "missed, with an error in a change of 0.41 eV, against a bar of 0.30 and 0.82 for predicting no change", "least_change_taken_as_resolved": "0.45 eV"}}}, "warnings": ["Nothing tests how far the two crystals would react in time, or whether this interface could be grown. Other faces, endings or oxygen contents can give very different values."], "substrate": {"formula": "Ta2Si", "space_group": "I4/mcm", "lattice_lengths_A": [6.152, 6.152, 5.042], "face": "(101)", "cells_in_the_ending": 1, "outer_planes_before_relaxing": "Ta, Si at 0.3 Å, Ta at 0.7 Å, Ta at 1.9 Å", "on_the_relaxed_bare_face": "each element's outermost atom lies at a depth of 0.0 Å for Si and 0.1 Å for Ta", "bare_work_function_eV": 4.06}, "film": {"formula": "Ti2AlC", "space_group": "P6_3/mmc", "lattice_lengths_A": [3.052, 3.052, 13.682], "face": "(0001)", "cells_in_the_ending": 1, "outer_planes_before_relaxing": "Ti, C at 1.1 Å, Ti at 2.3 Å", "on_the_relaxed_bare_face": "each element's outermost atom lies at a depth of 0.0 Å for Ti, 1.1 Å for C and 4.5 Å for Al", "note": "The lattice lengths are the unstrained crystal's, and the bare levels the strained film's.", "bare_work_function_eV": 4.82}, "fit": "12 cells of Ti₂AlC(0001) on 4 of Ta₂Si(101), with [11-20] along [010], in 97.9 Å² and 168 atoms; the film is strained by +0.8% and +0.3% in the plane and −0.3% along its normal", "values": {"work_of_separation_J_per_m2": 4.09, "shortest_distance_across_A": 2.5, "contact_potential_eV": 0.75}, "standard_errors": {}, "definitions": {"work_of_separation_J_per_m2": "The energy to part the interface into two relaxed slabs, with the film still strained.", "shortest_distance_across_A": "The shortest distance between an atom of the substrate and one of the film.", "contact_potential_eV": "The film's work function less the substrate's, on the bare faces that join."}, "search": ["the learned potential PET-MAD, with D3's dispersion, relaxed 32 placings of 2 pairs of endings, and has a work of separation of 4.55 J/m² for this one", "Ta₂Si ends, before relaxing and in one cell of its face, in Ta, Si at 0.3 Å, Ta at 0.7 Å, Ta at 1.9 Å", "Ti₂AlC ends, before relaxing and in one cell of its face, in Ti, C at 1.1 Å, Ti at 2.3 Å"], "other_endings": ["in the same DFT with Ti₂AlC ending in Al, Ti at 2.3 Å, which ranks 0.82 J/m² behind: contact potential +0.23 eV and work of separation 3.26 J/m², with a bare work function of 4.29 eV for Ti₂AlC and Al–Si nearest across (its joined cell's furthest atom, of Al, moved 1.63 Å; less sure, for a rearranged joined cell)"], "bonding": "shortest distance across 2.50 Å (Ti–Si, the film's atom first); contacts within 1.17 times their covalent radii and 0.7 Å of both atoms' shortest: Ti–Si 9.2 per nm² at 2.50–2.94 Å, Ti–Ta 15.3 per nm² at 2.56–3.27 Å", "structure": {"cell_A": [[-3.764, 4.867, 0.0], [-12.584, -9.733, 0.0], [0.0, 0.0, 38.4]], "symbols": "Ta Si Ta Ta Si Ta Ta Si Ta Ta Si Ta Ta Si Ta Ta Si Ta Ta Si Ta Ta Si Ta Ta Si Ta Ta Si Ta Ta Si Ta Ta Si Ta Ta Si Ta Ta Si Ta Ta Si Ta Ta Si Ta Ta Si Ta Ta Si Ta Ta Si Ta Ta Si Ta Ta Si Ta Ta Si Ta Ta Si Ta Ta Si Ta Al Ti C Ti Al Ti C Ti Al Ti C Ti Al Ti C Ti Al Ti C Ti Al Ti C Ti Al Ti C Ti Al Ti C Ti Al Ti C Ti Al Ti C Ti Al Ti C Ti Al Ti C Ti Al Ti C Ti Al Ti C Ti Al Ti C Ti Al Ti C Ti Al Ti C Ti Al Ti C Ti Al Ti C Ti Al Ti C Ti Al Ti C Ti Al Ti C Ti Al Ti C Ti Al Ti C Ti", "substrate_atoms": 72, "positions_from_the_learned_potential_A": [[-7.08, -0.3, 7.48], [-10.8, -4.43, 7.4], [-9.43, -2.2, 8.04], [-6.98, -2.77, 9.18], [-5.63, -0.5, 9.56], [-9.43, -4.69, 9.87], [-9.43, -2.19, 11.11], [-6.91, -1.47, 11.47], [-6.85, -4.08, 11.84], [-9.46, -4.7, 13.09], [-8.15, -2.45, 13.44], [-5.65, -1.74, 13.75], [-6.87, -4.14, 15.07], [-9.43, -3.38, 15.39], [-8.07, -1.12, 15.73], [-5.64, -1.71, 16.92], [-10.6, -4.4, 17.47], [-7.94, -3.68, 17.44], [-2.05, -0.3, 7.48], [-5.77, -4.43, 7.4], [-4.4, -2.2, 8.04], [-5.72, 2.1, 9.18], [-4.36, 4.37, 9.56], [-8.17, 0.18, 9.87], [-4.4, -2.19, 11.11], [-5.64, 3.39, 11.47], [-5.59, 0.78, 11.84], [-8.21, 0.16, 13.06], [-6.91, 2.43, 13.38], [-4.38, 3.17, 13.73], [-5.63, 0.76, 14.91], [-4.4, -3.38, 15.32], [-3.0, -1.15, 15.62], [-4.46, 3.07, 17.0], [-9.22, 0.49, 17.56], [-6.69, 1.27, 17.39], [-13.37, -5.16, 7.48], [-4.51, 0.44, 7.4], [-3.13, 2.67, 8.04], [-13.27, -7.63, 9.18], [-11.92, -5.37, 9.56], [-3.14, 0.18, 9.87], [-3.14, 2.68, 11.11], [-13.2, -6.34, 11.47], [-13.15, -8.95, 11.84], [-3.16, 0.18, 13.02], [-14.44, -7.29, 13.41], [-11.93, -6.6, 13.77], [-0.59, 0.76, 15.04], [-3.16, 1.49, 15.26], [-14.39, -6.0, 15.7], [-11.91, -6.69, 16.96], [-4.25, 0.46, 17.14], [-1.84, 1.48, 17.41], [-8.34, -5.16, 7.48], [-12.06, -9.3, 7.4], [-10.69, -7.06, 8.04], [-12.01, -2.77, 9.18], [-10.65, -0.5, 9.56], [-14.46, -4.69, 9.87], [-10.69, -7.06, 11.11], [-11.94, -1.47, 11.47], [-11.88, -4.08, 11.84], [-14.49, -4.7, 13.06], [-13.17, -2.44, 13.44], [-10.67, -1.73, 13.78], [-11.89, -4.13, 15.05], [-14.45, -3.41, 15.32], [-9.33, -6.02, 15.76], [-10.68, -1.76, 17.09], [-15.71, -4.45, 17.49], [-13.12, -3.71, 17.44], [-2.93, 1.45, 31.0], [-1.29, 0.78, 28.78], [-14.12, -7.2, 27.62], [-2.93, 1.45, 26.48], [-1.29, 0.78, 24.23], [-2.94, 1.46, 21.96], [-14.1, -7.19, 20.85], [-1.23, 0.73, 19.78], [-5.96, 1.05, 31.0], [-4.33, 0.37, 28.78], [-4.57, 2.13, 27.62], [-5.97, 1.05, 26.48], [-4.33, 0.37, 24.23], [-5.97, 1.04, 21.94], [-4.57, 2.15, 20.81], [-4.39, 0.42, 19.64], [-4.81, 3.89, 31.0], [-3.18, 3.21, 28.78], [-16.0, -4.77, 27.62], [-4.82, 3.89, 26.48], [-3.18, 3.21, 24.23], [-4.82, 3.87, 21.98], [-15.96, -4.78, 20.89], [-3.13, 3.23, 19.66], [-4.08, -1.39, 31.0], [-6.21, 2.81, 28.78], [-2.69, -0.3, 27.62], [-4.09, -1.39, 26.48], [-6.22, 2.81, 24.23], [-4.1, -1.4, 21.94], [-2.72, -0.3, 20.82], [-6.21, 2.84, 19.66], [-7.12, -1.79, 31.0], [-5.49, -2.47, 28.78], [-5.73, -0.71, 27.62], [-7.13, -1.79, 26.48], [-5.49, -2.47, 24.23], [-7.12, -1.79, 21.98], [-5.73, -0.73, 20.8], [-5.5, -2.57, 19.65], [-10.16, -2.2, 31.0], [-8.53, -2.87, 28.78], [-8.77, -1.12, 27.62], [-10.17, -2.2, 26.48], [-8.53, -2.87, 24.23], [-10.18, -2.2, 22.02], [-8.79, -1.11, 20.88], [-8.59, -2.87, 19.8], [-9.0, 0.64, 31.0], [-7.37, -0.03, 28.78], [-7.61, 1.72, 27.62], [-9.01, 0.64, 26.48], [-7.37, -0.03, 24.23], [-9.01, 0.65, 21.99], [-7.6, 1.7, 20.82], [-7.41, -0.1, 19.66], [-8.28, -4.63, 31.0], [-10.41, -0.44, 28.78], [-6.89, -3.55, 27.62], [-8.28, -4.63, 26.48], [-10.41, -0.44, 24.23], [-8.3, -4.65, 22.0], [-6.91, -3.55, 20.89], [-10.44, -0.43, 19.73], [-11.32, -5.04, 31.0], [-9.68, -5.71, 28.78], [-9.92, -3.95, 27.62], [-11.32, -5.04, 26.48], [-9.68, -5.71, 24.23], [-11.32, -5.04, 21.97], [-9.92, -3.99, 20.86], [-9.62, -5.77, 19.53], [-14.35, -5.44, 31.0], [-12.72, -6.12, 28.78], [-12.96, -4.36, 27.62], [-14.36, -5.44, 26.48], [-12.72, -6.12, 24.23], [-14.34, -5.45, 21.99], [-12.95, -4.35, 20.87], [-12.73, -6.07, 19.68], [-13.2, -2.6, 31.0], [-11.56, -3.28, 28.78], [-11.81, -1.52, 27.62], [-13.21, -2.6, 26.48], [-11.57, -3.28, 24.23], [-13.21, -2.59, 21.98], [-11.82, -1.52, 20.86], [-11.53, -3.26, 19.73], [-12.47, -7.87, 31.0], [-14.6, -3.68, 28.78], [-11.08, -6.79, 27.62], [-12.48, -7.87, 26.48], [-14.6, -3.68, 24.23], [-12.47, -7.86, 21.99], [-11.08, -6.75, 20.82], [-14.6, -3.64, 19.74]], "relaxed_positions_A": [[-7.08, -0.3, 7.48], [-10.8, -4.43, 7.4], [-9.43, -2.2, 8.04], [-6.98, -2.77, 9.18], [-5.63, -0.5, 9.56], [-9.43, -4.69, 9.87], [-9.43, -2.19, 11.11], [-6.91, -1.47, 11.47], [-6.85, -4.08, 11.84], [-9.43, -4.71, 13.12], [-8.16, -2.46, 13.46], [-5.66, -1.77, 13.75], [-6.91, -4.13, 15.11], [-9.46, -3.39, 15.41], [-8.1, -1.13, 15.74], [-5.69, -1.75, 16.97], [-10.66, -4.48, 17.53], [-8.0, -3.73, 17.49], [-2.05, -0.3, 7.48], [-5.77, -4.43, 7.4], [-4.4, -2.2, 8.04], [-5.72, 2.1, 9.18], [-4.36, 4.37, 9.56], [-8.17, 0.18, 9.87], [-4.4, -2.19, 11.11], [-5.64, 3.39, 11.47], [-5.59, 0.78, 11.84], [-8.18, 0.15, 13.1], [-6.92, 2.44, 13.39], [-4.39, 3.14, 13.74], [-5.68, 0.78, 14.94], [-4.43, -3.39, 15.35], [-3.06, -1.16, 15.63], [-4.47, 3.07, 16.99], [-9.24, 0.45, 17.61], [-6.76, 1.36, 17.43], [-13.37, -5.16, 7.48], [-4.51, 0.44, 7.4], [-3.13, 2.67, 8.04], [-13.27, -7.63, 9.18], [-11.92, -5.37, 9.56], [-3.14, 0.18, 9.87], [-3.14, 2.68, 11.11], [-13.2, -6.34, 11.47], [-13.15, -8.95, 11.84], [-3.13, 0.18, 13.06], [-14.44, -7.3, 13.44], [-11.93, -6.62, 13.76], [-0.62, 0.78, 15.09], [-3.2, 1.47, 15.3], [-14.43, -6.03, 15.76], [-11.95, -6.76, 16.99], [-4.35, 0.45, 17.2], [-1.87, 1.29, 17.43], [-8.34, -5.16, 7.48], [-12.06, -9.3, 7.4], [-10.69, -7.06, 8.04], [-12.01, -2.77, 9.18], [-10.65, -0.5, 9.56], [-14.46, -4.69, 9.87], [-10.69, -7.06, 11.11], [-11.94, -1.47, 11.47], [-11.88, -4.08, 11.84], [-14.46, -4.7, 13.1], [-13.17, -2.45, 13.45], [-10.67, -1.76, 13.77], [-11.92, -4.13, 15.09], [-14.46, -3.42, 15.36], [-9.37, -6.02, 15.76], [-10.69, -1.81, 17.13], [-15.71, -4.5, 17.59], [-13.15, -3.67, 17.5], [-2.89, 1.49, 31.09], [-1.26, 0.82, 28.86], [-14.09, -7.16, 27.7], [-2.9, 1.49, 26.56], [-1.26, 0.82, 24.32], [-2.91, 1.51, 22.02], [-14.08, -7.13, 20.9], [-1.19, 0.81, 19.85], [-5.93, 1.09, 31.09], [-4.3, 0.41, 28.86], [-4.54, 2.17, 27.7], [-5.94, 1.09, 26.56], [-4.3, 0.41, 24.32], [-5.94, 1.08, 22.0], [-4.53, 2.2, 20.85], [-4.35, 0.47, 19.69], [-4.78, 3.93, 31.09], [-3.14, 3.25, 28.86], [-15.97, -4.73, 27.7], [-4.78, 3.93, 26.56], [-3.14, 3.25, 24.32], [-4.79, 3.91, 22.03], [-15.93, -4.73, 20.95], [-3.09, 3.29, 19.68], [-4.05, -1.35, 31.09], [-6.18, 2.84, 28.86], [-2.66, -0.27, 27.7], [-4.06, -1.35, 26.56], [-6.18, 2.84, 24.32], [-4.06, -1.35, 22.0], [-2.68, -0.25, 20.86], [-6.17, 2.87, 19.7], [-7.09, -1.75, 31.09], [-5.46, -2.43, 28.86], [-5.7, -0.67, 27.7], [-7.1, -1.75, 26.56], [-5.46, -2.43, 24.32], [-7.08, -1.75, 22.05], [-5.7, -0.7, 20.85], [-5.47, -2.54, 19.72], [-10.13, -2.16, 31.09], [-8.49, -2.83, 28.86], [-8.74, -1.08, 27.7], [-10.13, -2.16, 26.56], [-8.5, -2.83, 24.32], [-10.14, -2.17, 22.09], [-8.75, -1.08, 20.93], [-8.54, -2.84, 19.84], [-8.97, 0.68, 31.09], [-7.34, 0.01, 28.86], [-7.58, 1.76, 27.7], [-8.98, 0.68, 26.56], [-7.34, 0.01, 24.32], [-8.97, 0.68, 22.05], [-7.57, 1.74, 20.88], [-7.38, -0.06, 19.72], [-8.25, -4.59, 31.09], [-10.38, -0.4, 28.86], [-6.85, -3.51, 27.7], [-8.25, -4.59, 26.56], [-10.38, -0.4, 24.32], [-8.27, -4.61, 22.08], [-6.87, -3.53, 20.95], [-10.42, -0.42, 19.81], [-11.28, -5.0, 31.09], [-9.65, -5.67, 28.86], [-9.89, -3.92, 27.7], [-11.29, -5.0, 26.56], [-9.65, -5.67, 24.32], [-11.28, -4.99, 22.05], [-9.89, -3.95, 20.93], [-9.59, -5.73, 19.64], [-14.32, -5.4, 31.09], [-12.69, -6.08, 28.86], [-12.93, -4.32, 27.7], [-14.33, -5.4, 26.56], [-12.69, -6.08, 24.32], [-14.31, -5.4, 22.06], [-12.92, -4.3, 20.95], [-12.68, -6.01, 19.74], [-13.17, -2.56, 31.09], [-11.53, -3.24, 28.86], [-11.77, -1.48, 27.7], [-13.17, -2.56, 26.56], [-11.53, -3.24, 24.32], [-13.18, -2.55, 22.06], [-11.78, -1.49, 20.94], [-11.5, -3.22, 19.77], [-12.44, -7.84, 31.09], [-14.57, -3.64, 28.86], [-11.05, -6.75, 27.7], [-12.45, -7.84, 26.56], [-14.57, -3.64, 24.32], [-12.45, -7.81, 22.06], [-11.05, -6.71, 20.89], [-14.57, -3.59, 19.82]], "largest_force_eV_per_A": 0.056}, "run_times": ["structure search with the learned potential PET-MAD and D3 (168 atoms): 273 s on 16 vCPUs (AMD EPYC).", "r²SCAN+rVV10 relaxation of a slab in our DFT code, 5 runs (72 to 168 atoms): 106 to 1,484 s each on 16 vCPUs (AMD EPYC, Intel Xeon).", "r²SCAN+rVV10 single point of a slab in our DFT code, 5 runs (72 to 168 atoms): 46 to 655 s each on 16 vCPUs (Intel Xeon)."]}